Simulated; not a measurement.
{"formula": "InAlN2", "space_group": "Pmc2_1", "property": "band gap under pressure", "method": {"name": "r²SCAN, from cells of slightly less and more volume with the shape and atoms relaxed, at 0 K", "program": "dft", "known_error": "In our tests of r²SCAN on nine mostly stiff crystals without moments, the gap's dE/d ln V was on average 1.0 eV from the measured one and its dE/dP 7 meV per GPa, though a soft crystal's error per GPa can be many times that."}, "notes": ["The remaining notes are on the crystal's structure and ground state.", "The gap in r²SCAN is typically 20 to 30% too narrow, by our tests."], "values": {"gap_slope_with_pressure_meV_per_GPa": 26.4, "gap_slope_with_log_volume_eV": -4.55, "least_direct_gap_slope_with_log_volume_eV": -4.55, "hydrostatic_bulk_modulus_GPa": 173}, "structure": {"cell": {"a": 3.294, "b": 5.771, "c": 5.372}, "sites": [["In", "2a", 0, 0.176, 0], ["Al", "2b", 0.5, 0.3394, 0.4984], ["N", "2a", 0, 0.1893, 0.5937], ["N", "2b", 0.5, 0.3659, 0.1484]], "relaxed_in": "r²SCAN", "starting_structure": "an ordered model of a disordered alloy, made by putting other elements into a structure from the Materials Project or the Crystallography Open Database and relaxing it with the learned potential PET-OMat"}, "ground_state": {"method": "r²SCAN", "program": "dft", "energy_above_hull_meV_per_atom": 39, "band_gap_eV": 1.78, "magnetic_order": "none"}, "notes_on_the_results": {"notes": ["With 2% less and more volume (steps of 0.02 in ln V), and the shape and atoms relaxed, the pressure changes by +3.59 and −3.31 GPa, which is a bulk modulus of 173 GPa. Each 1% of volume changes a by 0.36%, b by 0.32% and c by 0.31%.", "The r²SCAN gap changes by +91 meV when squeezed and by −91 meV when stretched, so dE/d ln V is −4.55 eV and dE/dP is 26.4 meV per GPa.", "The gap stays direct, so the least direct gap has nearly the same slope.", "The remaining notes are on the crystal's structure and ground state.", "Another structure of this formula, one from the Materials Project in space group Pna2_1, lies 26 meV per atom below the crystal."]}, "run_times": {"this_property": ["r²SCAN relaxation in a fixed cell, 6 runs (8 atoms, 400 k-points): from 6 s (1 step) to 10 s (2 steps) on 16 vCPUs (AMD EPYC), summing to 51 s.", "r²SCAN single point with band energies, 3 runs (8 atoms, 90 k-points): from 7 s (bands at 69 k-points) to 8 s (bands at 64 k-points) on 4 vCPUs (AMD EPYC), summing to 23 s.", "Together these used 15 vCPU-minutes."]}}